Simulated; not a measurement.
{"formula": "Rh2Pt", "space_group": "Immm", "property": "electric field gradients and quadrupole couplings", "method": {"name": "r²SCAN", "program": "dft", "known_error": "These runs use's own PAW data, which differ from the ground state's."}, "notes": ["The gradients are for atoms at rest. Vzz is the tensor's principal value of largest size.", "Spin–orbit coupling is left out, which can move the gradients at and beside Pt. In our tests it moved some heavy elements' by next to nothing, and Bi's in Bi₂Se₃ by over half.", "We haven't compared a gradient at Pt with measurement, so the known error doesn't cover it."], "caution": "Some of these results are doubtful; see the notes after them.", "structure": {"cell": {"a": 2.72, "b": 3.844, "c": 8.168}, "sites": [["Rh", "4i", 0, 0, 0.3315], ["Pt", "2a", 0, 0, 0]], "relaxed_in": "r²SCAN", "starting_structure": "a calculated one from the Alexandria database"}, "values": {"sites": {"Rh": {"Vzz_1e21_V_per_m2": -0.33, "asymmetry": 0.09}, "Pt": {"Vzz_1e21_V_per_m2": -1.57, "asymmetry": 0.4, "Vzz_axis": "along a (towards a neighbouring Pt)"}}}, "ground_state": {"method": "r²SCAN", "program": "dft", "energy_above_hull_meV_per_atom": 2, "magnetic_order": "none"}, "notes_on_the_results": {"notes": ["By Löwdin's projections in the DFT code, Pt's d orbitals hold 8.84 electrons, and dxy + dx²−y² − (dxz + dyz)/2 − dz² is +0.01, with z along the axis of Vzz. These counts move charge from anions to cations, so they compare only between sites with like neighbours, and to about 0.03 electron. A positive imbalance makes Vzz more positive, but uneven p orbitals, which aren't counted, often outweigh it.", "The gradient at Pt is what is left of large parts that cancel.", "At Rh, a coarser mesh of k-points may change the gradient by up to a quarter, or by 0.04 × 10²¹ V/m² where it is small."]}, "run_times": {"this_property": ["r²SCAN single point with electric field gradients (3 atoms, 24,000 k-points): 2.8 min on 4 vCPUs (Intel Xeon).", "r²SCAN single point with electric field gradients on a coarser k-mesh as a check (3 atoms, 9,000 k-points): 70 s on 4 vCPUs (Intel Xeon).", "r²SCAN single point (3 atoms, 4,608 k-points): 33 s on 4 vCPUs (Intel Xeon).", "Together these used 18 vCPU-minutes."]}}